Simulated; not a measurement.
{"formula": "La2Ir2Au", "space_group": "Immm", "property": "electric field gradients and quadrupole couplings", "method": {"name": "r²SCAN", "program": "dft", "known_error": "These runs use's own PAW data, which differ from the ground state's."}, "notes": ["The gradients are for atoms at rest. Vzz is the tensor's principal value of largest size. A coupling is the size of eQVzz/h, for the isotope's tabulated quadrupole moment Q (Stone, IAEA, INDC(NDS)-0833, 2021).", "Spin–orbit coupling is left out, which can move the gradients at and beside Ir and Au. In our tests it moved some heavy elements' by next to nothing, and Bi's in Bi₂Se₃ by over half."], "caution": "Some of these results are doubtful; see the notes after them.", "structure": {"cell": {"a": 4.606, "b": 5.826, "c": 8.432}, "sites": [["La", "4i", 0, 0, 0.2931], ["Ir", "4g", 0, 0.2754, 0], ["Au", "2b", 0, 0.5, 0.5]], "relaxed_in": "r²SCAN", "starting_structure": "a guess, made by putting other elements into a known structure and scaling its cell"}, "values": {"sites": {"La": {"Vzz_1e21_V_per_m2": 9.55, "asymmetry": 0.58, "isotope": "139La", "quadrupole_coupling_size_MHz": 47.6, "highest_NQR_line_MHz": 9.84}, "Ir": {"Vzz_1e21_V_per_m2": 31.8, "asymmetry": 0.53, "isotope": "191Ir", "quadrupole_coupling_size_MHz": 628, "highest_NQR_line_MHz": 328}, "Au": {"Vzz_1e21_V_per_m2": 39.6, "asymmetry": 0.53, "Vzz_axis": "along c", "isotope": "197Au", "quadrupole_coupling_size_MHz": 524, "highest_NQR_line_MHz": 274}}}, "ground_state": {"method": "r²SCAN", "program": "dft", "energy_above_hull_meV_per_atom": 88, "magnetic_order": "none"}, "notes_on_the_results": {"notes": ["By Löwdin's projections in the DFT code, Au's d orbitals hold 9.60 electrons, and dxy + dx²−y² − (dxz + dyz)/2 − dz² is −0.05, with z along the axis of Vzz. These counts move charge from anions to cations, so they compare only between sites with like neighbours, and to about 0.03 electron. A positive imbalance makes Vzz more positive, but uneven p orbitals, which aren't counted, often outweigh it.", "The gradient at Au is less sure than the known error says. Those of linear gold(I) were 11 to 38% too small, and those of square-planar gold(III) up to 1.9 mm/s off, most of all where the measured one is near zero.", "The gradient at Ir is less sure than the known error says.", "At La and Ir, a coarser mesh of k-points may change the gradient by up to a quarter, or by 0.04 × 10²¹ V/m² where it is small."]}, "run_times": {"this_property": ["r²SCAN single point with electric field gradients (5 atoms, 3,456 k-points): 72 s on 4 vCPUs (Intel Xeon).", "r²SCAN single point with electric field gradients on a coarser k-mesh as a check (5 atoms, 1,600 k-points): 46 s on 4 vCPUs (Intel Xeon).", "r²SCAN single point (5 atoms, 864 k-points): 22 s on 4 vCPUs (AMD EPYC).", "Together these used 9.3 vCPU-minutes."]}}